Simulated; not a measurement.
{"formula": "Ni6RhIr", "space_group": "P-6m2", "property": "Bader charges", "method": {"name": "r²SCAN, with Bader's analysis of the density", "program": "our DFT code", "known_error": "In our tests on over 100 crystals, our DFT code's and VASP's mean charges of an element differed by 0.01 e in the median, and by about 0.3 e at most, in perchlorates, where our DFT code's match a calculation with all the electrons."}, "notes": ["A Bader charge is not an oxidation state: in a salt it's usually smaller, and in an alloy it also counts how the atoms share the space.", "Our own script averages the atoms' charges, and gives any maximum of the density on a bond between two like atoms of a non-metal or metalloid to those atoms.", "Electrons between the atoms, as in an electride, count as an atom's unless the density has a maximum there.", "The values leave out spin–orbit coupling.", "The remaining notes are on the crystal's structure and ground state.", "The magnetic orders were compared without spin–orbit coupling, which is strong on Rh and Ir, and can change which is lowest.", "r²SCAN can give a metal moments that are too large, or that the real one lacks, and can choose the wrong order."], "structure": {"cell": {"a": 5.084, "c": 4.133}, "sites": [["Ni", "3j", 0.5022, 0.4978, 0], ["Ni", "3k", 0.8303, 0.1697, 0.5], ["Rh", "1a", 0, 0, 0], ["Ir", "1d", "1/3", "2/3", 0.5]], "relaxed_in": "r²SCAN", "starting_structure": "a calculated one from the Alexandria database"}, "values": {"mean_charges_e": {"Ni": 0.13, "Rh": -0.26, "Ir": -0.55}, "mean_basin_volumes_Å3": {"Ni": 10.3, "Rh": 14.4, "Ir": 16.3}}, "ground_state": {"method": "r²SCAN", "program": "our DFT code", "energy_above_hull_meV_per_atom": 35, "magnetic_order": "ferromagnetic"}, "run_times": {"this_property": ["Our DFT code, r²SCAN single point with Bader charges (8 atoms, 1,200 k-points, spin-polarised): 3.8 min on 4 vCPUs (Intel Xeon)."]}}